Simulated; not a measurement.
{"formula": "Tb3CuSiSe7", "space_group": "P6_3", "property": "band gap", "method": {"name": "HSE06, without phonons or spin–orbit coupling", "program": "our DFT code", "known_error": "In our tests on 80 compounds of Cu or Ag, HSE06 missed the measured gap by 0.35 eV on average, and was usually too narrow."}, "notes": ["HSE06's band edges were sought on its k-mesh, at points where the ground state's bands lie at or near their edges, and where its own levels pointed to a narrower gap. So a place that symmetry doesn't fix is usually taken from those bands, and is only rough.", "Real 4f levels can lie within the gap, and absorb light below it.", "Coordinates of k are in the reciprocal axes of the conventional cell.", "The remaining notes are on the crystal's structure and ground state.", "Tb is calculated as trivalent, with its 4f electrons held in the core, so their moment and levels are left out. Its PAW file is pslibrary's, regenerated with an added f projector that was set by agreement with VASP."], "values": {"band_gap_eV": 2.35, "gap_type": "indirect", "valence_top_at": "near k = (0, 0, 0.25)", "conduction_bottom_at": "K", "least_direct_gap_eV": 2.61, "least_direct_gap_at": "near k = (0.33, 0.25, 0)"}, "structure": {"cell": {"a": 10.329, "c": 6.017}, "sites": [["Tb", "6c", 0.1328, 0.3562, 0], ["Cu", "2a", 0, 0, 0.452], ["Si", "2b", "1/3", "2/3", 0.5903], ["Se", "2b", "1/3", "2/3", 0.2162], ["Se", "6c", 0.0985, 0.2595, 0.468], ["Se", "6c", 0.1017, 0.5794, 0.7425]], "relaxed_in": "r²SCAN", "starting_structure": "a calculated one from the Materials Project"}, "ground_state": {"method": "r²SCAN", "program": "our DFT code", "energy_above_hull_meV_per_atom": 0, "band_gap_eV": 1.82, "magnetic_order_without_4f_moments": "none"}, "run_times": {"this_property": ["Our DFT code, HSE06 single point with band energies (24 atoms, 36 k-points, bands at 4 k-points): 5.4 min on 32 vCPUs (AMD EPYC)."]}}